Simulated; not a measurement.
{"formula": "LiGdO2", "space_group": "Pnma", "property": "refractive index and optical absorption", "method": {"name": "r²SCAN by independent particles, moved to HSE06's gap, without excitons, local fields, phonons or spin–orbit coupling", "program": "dft", "known_error": "We have no test on magnets, and in our tests on 54 other crystals with direct gaps over 1.2 eV, it missed the refractive index measured below the gap by 3% on average."}, "notes": ["In a magnet one shift for all transitions is crude, and those within an ion's own shell, which colour many such crystals, are missing. r²SCAN misplaces the f levels of Gd, so the transitions from or to them are unreliable.", "The remaining notes are on the crystal's structure and ground state.", "The gap in r²SCAN is typically 20 to 30% too narrow, by our tests.", "r²SCAN can choose the wrong magnetic order, or give one to a crystal that really has none."], "values": {"refractive_index_at_long_wavelengths": 1.88, "electronic_permittivity": 3.53, "refractive_index_at_589_nm": 1.91, "refractive_index_at_589_nm_by_polarisation": {"along a": 1.91, "along b": 1.95, "along c": 1.87}, "birefringence_at_long_wavelengths": 0.072, "birefringence_at_589_nm": 0.078, "abbe_number": 43, "onset_of_direct_absorption_at_1_per_μm_eV": 5.99, "onset_above_band_gap_eV": 0.03, "onset_of_direct_absorption_at_10_per_μm_eV": 6.27, "direct_absorption_at_589_nm_per_μm": 0, "efficiency_of_an_ideal_solar_cell_0.5_μm_thick_by_direct_absorption_percent": 0.0}, "structure": {"cell": {"a": 11.358, "b": 3.429, "c": 5.306}, "sites": [["Li", "4c", 0.0646, 0.25, 0.096], ["Gd", "4c", 0.3595, 0.25, 0.045], ["O", "4c", 0.0269, 0.25, 0.7448], ["O", "4c", 0.2019, 0.25, 0.2994]], "relaxed_in": "r²SCAN", "starting_structure": "a calculated one from the Materials Project"}, "ground_state": {"method": "r²SCAN", "program": "dft", "energy_above_hull_meV_per_atom": 0, "magnetic_order": "antiferromagnetic"}, "notes_on_the_results": {"notes": ["Every transition is moved up by 1.27 eV, which makes the least direct gap 5.97 eV, as in HSE06. That is also its band gap, to within 0.02 eV.", "The transition across r²SCAN's least direct gap, at Γ, is allowed: its Kane energy 2|p|²/m is 1.24 eV, as a mean over polarisations (0.14 along a, 3.4 along b and 0.13 along c). Several states lie at each end, and the Kane energy is summed over those at one end.", "Some polarisation reaches 1 per μm at 5.97 eV, and at 6.13 eV all of them do, a spread of 0.16 eV. By axis, it is first reached at 6.06 eV along a, 5.97 eV along b and 6.13 eV along c.", "Up to 13 eV, the mean ε₂, smoothed, has peaks of 5.1 at 9.0 eV, 4.6 at 10.3 eV and 4.0 at 12.1 eV.", "The onsets share the error of HSE06's gap. In our tests on crystals other than halides to which it gave 4 to 6 eV, HSE06 missed 14 measured band gaps by 0.4 eV on average, nearly always too narrow, and 28 edges of absorption by as much, either way."]}, "run_times": {"this_property": ["HSE06 single point with band energies (16 atoms, 24 k-points, bands at 7 k-points, spin-polarised): 62 s on 16 vCPUs (AMD EPYC).", "r²SCAN single point with independent-particle optics, 2 runs (16 atoms, 216 k-points, spin-polarised): 60 s (1 k-point for the optics, 78 empty bands) and 7.0 min (94 empty bands) on 16 vCPUs (AMD EPYC).", "Together these used 2.4 vCPU-hours."]}}